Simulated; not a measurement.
{"material": "Zr2NiAs2", "space_group": "P6_3/mmc (194)", "method": "Plane-wave PAW DFT in our DFT code, on a perfect, fully ordered crystal, which may really be disordered, or stable only at another pressure or temperature. The main method, r²SCAN, relaxed it at 0 K within its space group, and searched its primitive cell for a lower electronic or magnetic state. Its Fermi surface is in r²SCAN, PBEsol, LAK (the meta-GGA of Lebeda, Aschebrock and Kümmel), HSE06 and r²SCAN with spin–orbit coupling, all from that structure and any moments, with no further search. Spin–orbit coupling is left out unless it's named. The interpolated bands were cut into sheets at a row of energies, for a thermal mean at 295 K, and Chambers's formula was summed over the electrons' semiclassical orbits on them, without magnetic breakdown. Except in any section on phonons, the scattering isn't calculated. Every state is assumed to have either the same mean free path λ or the same relaxation time, whose size then cancels from the weak-field Hall coefficient. In r²SCAN with spin–orbit coupling the sheets are the program's coarser ones, since the run with the usual ones failed. The Hall tensors for assumed scattering in r²SCAN with spin–orbit coupling, at 295 K, and any bands' parts of them, come instead from further runs, in which our own code summed the weak-field limit of Chambers's formula over the sheets' triangles, with no orbits. Those sheets were cut at the usual accuracy.", "definitions": "The Hall tensor R is that of E = (R B) × J, and is negative for electrons. Its mean is a third of its trace. The Hall density is 1/|eR|, from that mean, and counts the carriers only for a single round pocket. ρλ is the resistivity times an equal path, and its mean is that of the mean conductivity. The Hall mobility is the size of the mean R over the mean resistivity, so in an anisotropic metal it mixes directions. It's left out where the anisotropy is extreme, or puts it above the mobility for every choice of axes. The ballistic conductance is per area of the named plane. x lies along a, y in the plane of a and b, and z at right angles to both.", "tests": "Our tests, as shares of a Hall tensor's largest component (or of 0.5e-10 m³/C, if that is more), for assumed scattering: in the main method, finer meshes and sheets moved about 4,000 metals' tensors at 0 K by a median 0.3%, about one in 100 by over 10%, and the worst by 56%. Our own sum over the triangles stands in for the orbits where the usual sheets failed, where ρλ differs over tenfold between directions, or where the tensors at 0 and 295 K lie very far apart. In PBEsol, VASP with BoltzTraP2 repeated 131 cells of up to 8 atoms within a median 2.5% for equal paths and 5% for equal times, though a tenth were over about 20% off, and the worst 73%. The finer settings moved the mean transverse magnetoresistance at 100 T nm by a median 0.3% of itself and up to 20%, where it's over 0.001%. HSE06's k-mesh is twice as coarse as the others', and neither it nor the phonons' meshes were tested.", "lab_check": "Our Hall coefficients missed their lab check, which was fixed beforehand for equal paths. In 15 nonmagnetic compounds at room temperature, two of them silicides and none an aluminide, the main method's differed from the measured ones by a median 59%, with one sign wrong, and 5 of 14 elements' signs were wrong too. For equal times the compounds' differed by 57%, with no sign wrong. With the phonons' own scattering they differed by 39%, with no sign wrong, in the 14 that gave a value. Most of the measurements are of films or were read off figures, and three doubtful ones were left out. Other studies of three of our worst misses, which we looked for only afterwards, differ from those used by up to tenfold and lie nearer to ours, so these figures may overstate our errors up to twofold.", "with_the_phonons'_scattering": "Its phonons weren't calculated, so its stability is unchecked too.", "Hall_coefficient_at_295_K_for_assumed_scattering_1e-10_m3_C": {"r²SCAN": {"equal_mean_free_paths": {"field along a": -25.7, "field along c": -28.1, "mean": -26.5}, "equal_relaxation_times": {"field along a": -37.4, "field along c": -29.5, "mean": -34.7}}, "PBEsol": {"equal_mean_free_paths": {"field along a": -29.5, "field along c": -28.8, "mean": -29.3}, "equal_relaxation_times": {"field along a": -40.0, "field along c": -30.1, "mean": -36.7}}, "LAK": {"equal_mean_free_paths": {"field along a": -25.8, "field along c": -27.7, "mean": -26.5}, "equal_relaxation_times": {"field along a": -37.2, "field along c": -29.0, "mean": -34.5}}, "HSE06": {"equal_mean_free_paths": {"field along a": -28.5, "field along c": -26.7, "mean": -27.9}, "equal_relaxation_times": {"field along a": -38.4, "field along c": -28.5, "mean": -35.1}}, "r²SCAN with spin–orbit coupling": {"equal_mean_free_paths": {"field along a": -26.8, "field along c": -29.4, "mean": -27.7}, "equal_relaxation_times": {"field along a": -40.7, "field along c": -33.2, "mean": -38.2}}}, "its_mean_for_equal_paths": {"sign": "All 5 methods with a value have it negative, though they share that assumption.", "range_across_methods_1e-10_m3_C": 2.8, "as_percent_of_their_mean_size": 10.0}, "from_that_mean": {"r²SCAN": {"sign": "as of electrons", "Hall_density_1e22_per_cm3": 0.236, "Hall_density_per_atom": 0.0413, "Hall_mobility_for_each_nm_of_path_cm2_V_s": 5.82}, "PBEsol": {"sign": "as of electrons", "Hall_density_1e22_per_cm3": 0.213, "Hall_density_per_atom": 0.0374, "Hall_mobility_for_each_nm_of_path_cm2_V_s": 6.42}, "LAK": {"sign": "as of electrons", "Hall_density_1e22_per_cm3": 0.236, "Hall_density_per_atom": 0.0413, "Hall_mobility_for_each_nm_of_path_cm2_V_s": 5.84}, "HSE06": {"sign": "as of electrons", "Hall_density_1e22_per_cm3": 0.224, "Hall_density_per_atom": 0.0392, "Hall_mobility_for_each_nm_of_path_cm2_V_s": 6.25}, "r²SCAN with spin–orbit coupling": {"sign": "as of electrons", "Hall_density_1e22_per_cm3": 0.226, "Hall_density_per_atom": 0.0395, "Hall_mobility_for_each_nm_of_path_cm2_V_s": 5.9}}, "by_band_in_r²SCAN_for_equal_paths": {"about": "The bands near the Fermi level, upwards in energy, but for those with next to no part. Two that a screw axis sticks together on a face of the zone count as one.", "bands": [{"percent_of_the_conductivity": 34.9, "part_of_the_mean_Hall_coefficient_1e-10_m3_C": 14.8}, {"percent_of_the_conductivity": 65.1, "part_of_the_mean_Hall_coefficient_1e-10_m3_C": -41.2}]}, "magnetoresistance": {"about": "The rise of the resistivity in a field, in % and to no finer than 0.001, for equal paths. It depends only on the field times the path. A mean is over fields and currents along x, y and z. These values have no lab check.", "transverse_mean": {"r²SCAN": {"100 T nm": 3.1, "1000 T nm": 110.0}, "PBEsol": {"100 T nm": 3.5, "1000 T nm": 130.0}, "LAK": {"100 T nm": 3.1, "1000 T nm": 110.0}, "HSE06": {"100 T nm": 3.5, "1000 T nm": 120.0}, "r²SCAN with spin–orbit coupling": {"100 T nm": 3.0, "1000 T nm": 110.0}}, "longitudinal_mean": {"r²SCAN": {"100 T nm": 1.4, "1000 T nm": 20.0}, "PBEsol": {"100 T nm": 1.6, "1000 T nm": 24.0}, "LAK": {"100 T nm": 1.4, "1000 T nm": 19.0}, "HSE06": {"100 T nm": 1.6, "1000 T nm": 24.0}, "r²SCAN with spin–orbit coupling": {"100 T nm": 1.0, "1000 T nm": 18.0}}, "in_r²SCAN_at_100_T_nm": {"field along x": {"current along x": 1.3, "current along y": 3.1, "current along z": 4.1}, "field along y": {"current along x": 3.1, "current along y": 1.4, "current along z": 4.1}, "field along z": {"current along x": 2.2, "current along y": 2.2, "current along z": 1.4}}}, "Fermi_surface": {"r²SCAN": {"rho_lambda_1e-16_ohm_m2": {"along a": 46.2, "along c": 44.0, "mean": 45.5}, "mean_speed_1e5_m_s": 4.99, "ballistic_conductance_1e15_S_m2": {"(0001)": 0.163, "(10-10)": 0.163, "(11-20)": 0.16, "(10-11)": 0.164}}, "PBEsol": {"rho_lambda_1e-16_ohm_m2": {"along a": 47.1, "along c": 42.8, "mean": 45.6}, "mean_speed_1e5_m_s": 4.84, "ballistic_conductance_1e15_S_m2": {"(0001)": 0.166, "(10-10)": 0.161, "(11-20)": 0.159, "(10-11)": 0.162}}, "LAK": {"rho_lambda_1e-16_ohm_m2": {"along a": 46.0, "along c": 44.2, "mean": 45.4}, "mean_speed_1e5_m_s": 5.05, "ballistic_conductance_1e15_S_m2": {"(0001)": 0.163, "(10-10)": 0.164, "(11-20)": 0.161, "(10-11)": 0.165}}, "HSE06": {"rho_lambda_1e-16_ohm_m2": {"along a": 45.1, "along c": 43.8, "mean": 44.6}, "mean_speed_1e5_m_s": 6.13, "ballistic_conductance_1e15_S_m2": {"(0001)": 0.165, "(10-10)": 0.166, "(11-20)": 0.165, "(10-11)": 0.168}}, "r²SCAN with spin–orbit coupling": {"rho_lambda_1e-16_ohm_m2": {"along a": 47.6, "along c": 45.7, "mean": 46.9}, "mean_speed_1e5_m_s": 4.88, "ballistic_conductance_1e15_S_m2": {"(0001)": 0.158, "(10-10)": 0.158, "(11-20)": 0.156, "(10-11)": 0.16}}}, "at_0_K": {"Hall_coefficient_1e-10_m3_C": {"r²SCAN": {"equal_mean_free_paths": {"field along a": -26.9, "field along c": -29.5, "mean": -27.8}, "equal_relaxation_times": {"field along a": -38.7, "field along c": -31.0, "mean": -36.1}}, "PBEsol": {"equal_mean_free_paths": {"field along a": -31.1, "field along c": -30.4, "mean": -30.9}, "equal_relaxation_times": {"field along a": -41.9, "field along c": -31.5, "mean": -38.5}}, "LAK": {"equal_mean_free_paths": {"field along a": -27.1, "field along c": -29.1, "mean": -27.8}, "equal_relaxation_times": {"field along a": -38.5, "field along c": -30.4, "mean": -35.8}}, "HSE06": {"equal_mean_free_paths": {"field along a": -29.3, "field along c": -27.3, "mean": -28.6}, "equal_relaxation_times": {"field along a": -39.5, "field along c": -29.1, "mean": -36.1}}, "r²SCAN with spin–orbit coupling": {"equal_mean_free_paths": {"field along a": -28.0, "field along c": -31.5, "mean": -29.2}, "equal_relaxation_times": {"field along a": -42.4, "field along c": -35.4, "mean": -40.0}}}, "largest_change_of_a_component_with_finer_meshes_and_sheets_in_r²SCAN": {"equal_mean_free_paths": {"1e-10_m3_C": 0.081, "percent_of_the_largest_component": 0.3}, "equal_relaxation_times": {"1e-10_m3_C": 0.092, "percent_of_the_largest_component": 0.2}}}, "copper_calculated_likewise": {"Hall_coefficient_at_295_K_1e-10_m3_C": {"with_the_phonons'_scattering": {"r²SCAN": -0.399, "PBEsol": -0.389, "RPBE": -0.477}, "equal_mean_free_paths": {"r²SCAN": -0.357, "PBEsol": -0.358, "LAK": -0.35, "HSE06": -0.375}, "equal_relaxation_times": {"r²SCAN": -0.452, "PBEsol": -0.453, "LAK": -0.444, "HSE06": -0.472}}, "transverse_magnetoresistance_at_100_T_nm_percent": {"r²SCAN": 0.027, "PBEsol": 0.027, "LAK": 0.027, "HSE06": 0.028}}, "structure_in_r²SCAN": {"conventional_cell": {"lengths_A": [3.9065, 3.9065, 13.2509], "angles_deg": [90.0, 90.0, 120.0]}, "primitive_vectors_A": [[3.9065, 0.0, 0.0], [-1.9533, 3.3832, 0.0], [0.0, 0.0, 13.2509]], "fractional_sites": [["Zr", 0.3333, 0.6667, 0.6121], ["Zr", 0.6667, 0.3333, 0.1121], ["Zr", 0.6667, 0.3333, 0.3879], ["Zr", 0.3333, 0.6667, 0.8879], ["Ni", 0.0, 0.0, 0.25], ["Ni", 0.0, 0.0, 0.75], ["As", 0.0, 0.0, 0.0], ["As", 0.0, 0.0, 0.5], ["As", 0.3333, 0.6667, 0.25], ["As", 0.6667, 0.3333, 0.75]]}, "run_times": ["r²SCAN relaxation of the crystal, with a search for lower electronic states, in our DFT code (10 atoms): 56 s on 32 vCPUs (AMD EPYC).", "r²SCAN Fermi sheets at 295 K, with their orbits in a magnetic field, in our DFT code (10 atoms): 256 s on 16 vCPUs (Intel Xeon).", "r²SCAN Fermi sheets at 0 K, with their orbits in a magnetic field, in our DFT code, 2 runs (10 atoms): 21 to 34 s each on 16 vCPUs (AMD EPYC).", "PBEsol Fermi sheets at 295 K, with their orbits in a magnetic field, in our DFT code (10 atoms): 209 s on 16 vCPUs (Intel Xeon).", "PBEsol Fermi sheets at 0 K, with their orbits in a magnetic field, in our DFT code (10 atoms): 16 s on 16 vCPUs (AMD EPYC).", "LAK Fermi sheets at 295 K, with their orbits in a magnetic field, in our DFT code (10 atoms): 148 s on 16 vCPUs (Intel Xeon).", "LAK Fermi sheets at 0 K, with their orbits in a magnetic field, in our DFT code (10 atoms): 100 s on 16 vCPUs (Intel Xeon).", "HSE06 Fermi sheets at 295 K, with their orbits in a magnetic field, in our DFT code (10 atoms): 186 s on 16 vCPUs (AMD EPYC 9755).", "HSE06 Fermi sheets at 0 K, with their orbits in a magnetic field, in our DFT code (10 atoms): 54 s on 16 vCPUs (AMD EPYC).", "r²SCAN with spin–orbit coupling Fermi sheets at 295 K, with their orbits in a magnetic field, in our DFT code, in which at least one calculation stopped for want of memory: 145 s on 16 vCPUs (Intel Xeon).", "r²SCAN with spin–orbit coupling Fermi sheets at 295 K, with their orbits in a magnetic field, in our DFT code (10 atoms): 50 s on 16 vCPUs (AMD EPYC).", "r²SCAN with spin–orbit coupling Fermi sheets at 0 K, with their orbits in a magnetic field, in our DFT code (10 atoms): 159 s on 16 vCPUs (Intel Xeon).", "r²SCAN with spin–orbit coupling Fermi sheets at 295 K, for the sum over their triangles, in our DFT code (10 atoms): 432 s on 16 vCPUs (AMD EPYC)."]}